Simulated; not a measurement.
{"formula": "La7Sn3N2", "space_group": "Cmmm", "property": "orbital make-up of the electronic states", "method": {"name": "r²SCAN, with Löwdin's projections of the states", "program": "our DFT code", "known_error": "In our tests on 61 crystals, our DFT code and VASP agreed within 0.05 eV on a centre and 1 point on a share nine times in ten, but another choice of orbitals often changes a share by 10 to 60% of itself, and typically moves a centre by 0.1 eV, or by 0.3 for an early metal's d and 0.7 for a metal's p."}, "notes": ["Our DFT code projects the states on free atoms' orbitals, made orthogonal by Löwdin's method, and our own script averages over energy, so counts and shares are approximate.", "A shell's centre is the mean energy of the middle 80% of its filled states, over all its element's atoms, and its marks are the means around their 10% and 90% points. Its count includes its share of the bonds, so a formally empty shell has one too.", "What a shell has below the lowest energy that is counted, as in the 2s bands of N, O and F, is left out, so its count can be short.", "Energies are from the Fermi level, and states are counted down to −12 eV, or −17 for Sn 5s. A shell may have gaps between its marks, so its centre is a mean and needn't be a level. Weight in a distant band can pull a mark far out, and the centre too.", "Densities of states are of both spins, and are converged to about 5%, except beside narrow peaks and in dips. Those at the Fermi level are averaged over about 0.1 eV, so beside a steep edge they take in its tail.", "The rest of the states lies in shells that aren't named, such as most elements' outer s, or in no orbital, as between the atoms. Most metals' empty p shells aren't projected on, so their neighbours' counts and shares take in part of that weight.", "The d shell of La is wide enough to take in part of the neighbours' states, so its weight in the filled states and at the Fermi level can be too high.", "The f shell of La is empty in the free atom, so its count is mixed in from other states, and its weight in the filled states and at the Fermi level depends much on the projection.", "These states are calculated without spin–orbit coupling, which would split Sn 5p."], "values": {"filled_shells": {"La 5d": {"electrons_per_atom": 1.9, "centre_eV": -2.01, "lower_mark_eV": -5.1, "upper_mark_eV": -0.3}, "La 4f": {"electrons_per_atom": 0.2, "centre_eV": -1.83, "lower_mark_eV": -3.8, "upper_mark_eV": -0.2}, "Sn 5s": {"electrons_per_atom": 1.4, "centre_eV": -7.09, "lower_mark_eV": -7.5, "upper_mark_eV": -6.1}, "Sn 5p": {"electrons_per_atom": 2.9, "centre_eV": -1.81, "lower_mark_eV": -2.7, "upper_mark_eV": -0.7}, "N 2p": {"electrons_per_atom": 3.9, "centre_eV": -3.25, "lower_mark_eV": -4.2, "upper_mark_eV": -2.2}}, "states_at_the_fermi_level_per_eV_per_atom": 0.56, "mean_states_per_eV_per_atom_in_ranges_from_the_fermi_level": {"−1.5 to 0 eV": 0.49, "−0.3 to 0 eV": 0.54, "0 to 0.3 eV": 0.63, "0 to 1.5 eV": 1.07}, "shares_at_the_fermi_level_percent": {"La 5d": 70, "Sn 5p": 12, "La 4f": 11, "N 2p": 2, "Sn 5s": 1, "the rest": 4}, "states_at_the_fermi_level_per_eV_per_atom_of_its_element": {"La 5d": 0.67, "La 4f": 0.11, "Sn 5s": 0.018, "Sn 5p": 0.27, "N 2p": 0.052}}, "structure": {"cell": {"a": 5.158, "b": 25.805, "c": 4.977}, "sites": [["La", "2a", 0, 0, 0], ["La", "4i", 0, 0.201, 0], ["La", "4i", 0, 0.3988, 0], ["La", "4j", 0, 0.0958, 0.5], ["Sn", "2c", 0.5, 0, 0.5], ["Sn", "4j", 0, 0.31, 0.5], ["N", "4i", 0, 0.1034, 0]], "relaxed_in": "r²SCAN", "starting_structure": "a calculated one from the Alexandria database"}, "ground_state": {"method": "r²SCAN", "program": "our DFT code", "energy_above_hull_meV_per_atom": 38, "magnetic_order": "none"}, "notes_on_the_results": {"notes": ["Within 1.5 eV of the Fermi level the density of states, per eV and atom and averaged over about 0.1 eV, is highest (1.86) at the upper end of that range. Within 1.5 eV of the Fermi level it is lowest (0.37) at −0.65 eV."]}, "run_times": {"this_property": ["Our DFT code, r²SCAN single point with density of states (12 atoms, 7×7×7 k-mesh, 13×13×13 k-mesh for the density of states): 75 s on 16 vCPUs (AMD EPYC)."]}}